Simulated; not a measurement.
{"formula": "Ni2ZrSn", "space_group": "Fm-3m", "property": "sound speeds, the Debye temperature, and rough estimates of the thermal conductivity", "method": {"name": "Christoffel's equation for sound, starting from the crystal as relaxed in vdW-DF2", "program": "VASP 6.6.1", "run_in": "vdW-DF2", "by_quantity": ["Debye temperature, longitudinal speed of sound, transverse speed of sound: vdW-DF2, from the elastic constants"], "in_general": "The elastic constants, from strained cells in the ground state's own method, give the speeds and the Debye temperature. Cahill's model gives the conductivity of a glass, and Slack's formula a rough one for the crystal, with no scattering calculated and the anharmonicity guessed from Poisson's ratio. In our test on 51 measured crystals, with r²SCAN's elastic constants, Slack's was typically off by a factor of 2.6, either way. The ground state's own program gives the stresses. Our own scripts fit the elastic constants to them, and apply the published formulas."}, "values": {"longitudinal_sound_speed_of_a_polycrystal_in_km/s": 4.54, "shear_sound_speed_of_a_polycrystal_in_km/s": 2.07, "Debye_mean_of_the_sound_speeds_in_km/s": 2.3, "highest_sound_speed_in_any_direction_in_km/s": 4.84, "lowest_sound_speed_in_any_direction_in_km/s": 1.53, "acoustic_impedance_of_a_polycrystal_in_MRayl": 36.4, "Debye_temperature_from_the_elastic_constants_in_K": 267, "least_lattice_thermal_conductivity_at_300_K_by_Cahill's_model_in_W/(m_K)": 0.68, "lattice_thermal_conductivity_at_300_K_by_Slack's_formula_in_W/(m_K)": null}, "structure": {"cell": {"a": 6.471}, "sites": [["Ni", "8c", 0.25, 0.25, 0.25], ["Zr", "4a", 0, 0, 0], ["Sn", "4b", 0.5, 0.5, 0.5]], "relaxed_in": "vdW-DF2", "starting_structure": "a measured one from the Crystallography Open Database"}, "notes_on_the_results": {"notes": ["Sound, from the elastic constants by VASP's vdW-DF2: in a polycrystal 4.54 km/s lengthwise and 2.07 in shear, from a bulk modulus of 120 GPa, a shear modulus of 34.3 GPa and a density of 8.02 g/cm³. Its acoustic impedance is 36.4 MRayl.", "The three waves' speeds in km/s are 4.25, 2.53 and 2.53 along a. Over all directions they range from 1.53 to 4.84.", "Debye temperature: 267 K, from a mean speed of 2.30 km/s, which is over the single crystal's directions and weights the slowest waves most.", "Cahill's model gives 0.68 W/(m K) at 300 K for the conductivity that its lattice would have as a glass, which is roughly the least that it could have.", "In vdW-DF2 it is a metal, whose electrons carry and scatter heat, so Slack's estimate is left out."]}, "run_times": {"this_calculation": ["The learned potential PET-OMat, finite-difference Hessian to precondition DFT's relaxation, 2 runs (4 atoms): 9 s each on 4 vCPUs (Intel Xeon).", "VASP, vdW-DF2 relaxation in a fixed cell for the elastic constants, 2 runs (4 atoms, 16×16×16 k-mesh, 3 steps): 12 to 13 min each on 16 vCPUs (Intel Xeon).", "Together these used 6.7 vCPU-hours."]}}